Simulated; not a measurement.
{"film": "amorphous In₂O₃", "defect": "an oxygen vacancy", "series": "Oxygen vacancies in amorphous In₂O₃, from site to site", "method": "Plane-wave PAW DFT in our DFT code, at the one k-point (¼, ¼, ¼) and at the film's own fixed lattice. r²SCAN found the structures, with the middle of a smooth cutoff at 330 eV in the searches and then at 540 eV. HSE06, DD-PBE0 and HISS are single points at those structures, at 510 eV. DD-PBE0 has 1/ε∞ = 0.243 of exact exchange, by the film's calculated ε∞, and HISS is a double range-separated hybrid. An even number of electrons was relaxed without spin, and then tested for a lower magnetic state in r²SCAN, but in the hybrids only at saddles with a narrow gap. \"HSE06, relaxed\" is no single point, but has each structure converged again in HSE06. At each charge DFT relaxed starting structures about the site, and for a full shell that stayed there a learned potential proposed more. The lowest form at the site was taken, which needn't be the lowest in the cell. Where hops were searched, it then settled, step by step, into any lower minimum that it reaches with its electrons kept, either over less than 0.2 eV or, if that minimum is no hop away, by a way no higher than its lowest hop. Values are for the settled form unless they say otherwise. A vacancy lies at that O site of the perfect film which is left over when all O are matched to those by the least movement, so it can move while trapped electrons stay on some of the same metals. An ionised one often settles at another site, and its main level then includes that move. Annealing, which wasn't done, would let an ionised one find lower sites and the glass close up further about it, and so raise its levels. A formation energy has the Fermi level at the conduction edge, counts O from ½O₂ and H from ½H₂ at rest, and has Kumagai and Oba's correction for a charge's images. A level (q/q′) is the Fermi level at which those charges tie. Levels are counted from the same method's conduction edge in the perfect cell, with its atoms at rest, so a negative one is in the gap and a positive one in the band. That edge is at Γ, from a 2×2×2 mesh. Electrons that spread over more than a quarter of the atoms are the band's, and give no value. Atoms' shares and charges, lengths and harmonic wavenumbers are r²SCAN's. A free energy adds the ideal gas and three modes for each atom that comes or goes, and no other change in the film's vibrations or edges. To see whether the glass itself had relaxed, each full shell's form was undone, with any missing O put back in the best of up to 25 holes. A form one hop away wasn't, and may include such a gain. It's the end of one of the lowest few hops, and others may end lower. In, Ga and Zn count as bonded to O within 2.65, 2.35 and 2.5 Å, and to H within 2.45, 2.2 and 2.25. A bond to O is broken or made if it passes that by 0.15 Å on both sides. Coordinates are in Å from the O, the vacant site, the H or the middle of two H.", "film's_making": "The film is modelled by 7 cubic, periodic and stoichiometric cells of 180 atoms, with no surface and no hydrogen of their own. A learned potential cooled each from a melt, at 30 K/ps from 1,900 to 700 K, at no pressure. Most compositions were cooled more slowly, but those like this one then tend to crystallise. 5 more of this film's cells were dropped for beginning to crystallise. r²SCAN relaxed the cells to zero pressure, though a cube keeps a shear stress of about 1 GPa, and aged them: it put a vacancy (neutral, and +2) or a proton at each O, or a hydride beside each metal atom, relaxed, undid that and relaxed again, and kept any form that was over 0.04 eV lower with no O–O or metal–metal bond. A wider search can still find lower ones. A sputtered or ALD film isn't made so, and its structure may differ.", "known_errors": "At 34 sites r²SCAN's search was repeated with twice the effort and another seed. Of their 60 forms, 49 kept their energy within 0.05 eV. Seven came out lower, by up to 0.4 eV (about 30% of r²SCAN's gap), and four higher, by up to 0.75. Forms in five compositions were relaxed again in cells eight times as large, in r²SCAN at the lower cutoff and with no new search. Some bare vacancies then gave their electrons to the band, and fell by 0.4 to 1.5 eV (30% of r²SCAN's gap or more), so the small cell can hold forms that a film wouldn't. They were all three neutral ones whose filled level lay within 0.3 eV of the conduction edge, three of 13 from there to 0.7, and seven of nine at +1 within 0.6, but none of 13 deeper forms. With electrons kept at the defect, 39 levels moved by 0.05 eV (root mean square; 4% of that gap), and 81 formation energies by 0.06, but 20 others, in which more than five atoms move over 0.5 Å, by 0.18 (15%). At the same structures, 16 r²SCAN levels differed in VASP by 0.04 eV, and 40 formation energies by 0.07 (root mean squares; 3 and 5% of the gap). From each method's conduction edge, 29 levels lay on average 0.57 eV higher in r²SCAN than in the RPA with G₀W₀'s edge, and 0.40 higher in HSE06 (19 and 14% of G₀W₀'s gap). DD-PBE0's and HISS's differed from the RPA's by 2 and 5% of it (root mean squares), though their gaps are 17% wider. Where the ionised vacancy barely stays at its site, how far it settles depends on the search. ", "lab_check": "We found no measured thermodynamic level or formation energy of this defect in an amorphous film, so those and their trends with composition are unchecked. In crystalline ZnO, each method makes the vacancy deep, with no stable +1 charge, as is observed. Its filled level's depth there was 32% (1.0 eV) less than its absorption peak's energy in HSE06, which misses our bar of 0.8 eV, and 9 to 11% less in DD-PBE0 and HISS. With no bar set, 53 neutral vacancies' filled levels in amorphous InGaZnO₄ were compared with the mean optical depths of states in two sorts of transistor, which were put down to vacancies only by comparison with DFT. On average HSE06's were 17 and 31% too shallow, DD-PBE0's 36 and 13% too deep, and HISS's within 15%. HSE06's gap of amorphous InGaZnO₄ is 21% under measured ones, and DD-PBE0's and HISS's are 8 to 9% over.", "cell": {"atoms": "In72 O108", "side_Å": 13.44, "film's_density_g/cm³": 6.77}, "site": "cell 4, site 148 (In4), an O that was chosen at random, apart from its cell's others", "that_O_in_the_perfect_film": {"its_metals_(and_how_many_O_each_has)": "In at 2.05 Å (6 O), In at 2.11 Å (6 O), In at 2.20 Å (6 O), In at 2.23 Å (6 O)", "Bader_charge_e": -1.3, "electron's_potential_energy_over_the_mean_at_O_eV": -0.08, "atoms_within_3.5_Å_xyz": "O 0.00 0.00 0.00; In 1.43 -1.24 -0.79; In -0.40 1.10 1.76; In 0.28 1.75 -1.31; In -1.76 -0.86 -1.06; O 0.96 0.12 -2.59; O -1.74 0.99 -1.98; O -0.53 2.75 0.36; O -2.44 0.77 1.29; O -0.33 -2.54 -1.48; O -2.19 -2.12 0.54; O 1.33 -2.92 0.52; O -0.01 -0.23 3.28; O 2.20 2.39 -0.76; O 1.40 2.12 2.37"}, "cell's_gap_eV": {"r²SCAN": 0.99, "HSE06": 1.93, "DD-PBE0": 2.55, "HISS": 2.83, "HSE06, relaxed": 2.04}, "calculated_static_permittivity_in_the_correction": 15.9, "charges": [{"charge": "+2", "starting_structures": "29, of which 3 went to another place or bonding", "has_settled_at_another_O_site": {"its_metals_(and_how_many_O_each_has)": "In at 2.10 Å (6 O), In at 2.11 Å (5 O), In at 2.13 Å (6 O)", "Bader_charge_e": -1.29, "electron's_potential_energy_over_the_mean_at_O_eV": 0.22}, "from_the_chosen_site_Å": 3.34, "film's_change": {"furthest_move": "O by 2.54 Å", "move_over_0.5_Å": "7 O and 4 In", "bonds_broken": "10 In–O", "bonds_made": "12 In–O"}, "atoms_within_3.5_Å_xyz": "O -0.74 1.53 -0.11; O -0.21 -1.15 -1.53; In -1.90 -0.31 -0.56; In -0.26 1.32 1.83; In 1.91 -1.14 -0.97; O 2.62 0.80 -0.07; O -1.96 -2.30 0.63; O 1.48 -2.72 0.35; O -0.83 -0.31 3.04; O -3.00 0.24 1.10; In -0.17 0.32 -3.18; O 2.01 0.08 -2.77; O 0.35 2.30 -2.61", "formation_energy_eV": {"r²SCAN": 1.17, "HSE06": 1.16, "DD-PBE0": 1.72, "HISS": 2.16, "HSE06, relaxed": 1.2}, "of_which_the_images'_correction_in_r²SCAN_eV": 0.26, "formation_energy_at_the_chosen_site,_before_it_settles_eV": {"r²SCAN": 3.05, "HSE06": 3.06, "DD-PBE0": 3.63, "HISS": 4.15, "HSE06, relaxed": 3.14}}, {"charge": "+1", "starting_structures": "3, of which 3 gave electrons to the conduction band", "no_form": "r²SCAN found none here, and the hybrids weren't tried."}, {"charge": "0", "starting_structures": "35, of which 4 gave electrons to the conduction band", "trapped_electrons": {"of_the_highest_filled_level": "In with 4 O has 17% (and gains 0.60 e), In with 5 O has 15% (and gains 0.49 e)", "closest_of_those_metals": "In–In at 3.07 Å, against 3.92 in the perfect film"}, "film's_change": {"furthest_move": "In by 0.59 Å", "move_over_0.5_Å": "1 In", "bonds_made": "1 In–O"}, "atoms_within_3.5_Å_xyz": "In -0.16 0.71 1.38; In 1.30 -1.06 -0.66; In 0.31 1.90 -1.38; In -1.96 -0.92 -1.19; O -1.64 0.96 -1.92; O 0.96 0.20 -2.53; O -0.71 2.60 0.30; O -2.33 0.68 1.32; O -0.42 -2.45 -1.48; O -2.21 -2.12 0.51; O 1.28 -2.87 0.52; O 0.00 -0.27 3.21; O 1.33 2.07 2.30; O 2.22 2.44 -0.75; O 3.39 -0.44 -0.58", "trapped_electrons'_Kohn–Sham_level_eV": {"r²SCAN": -0.36, "HSE06": -0.84, "DD-PBE0": -1.44, "HISS": -1.36, "HSE06, relaxed": -0.91}, "formation_energy_eV": {"r²SCAN": 3.57, "HSE06": 3.32, "DD-PBE0": 3.33, "HISS": 3.79, "HSE06, relaxed": 3.32}}], "level_(+2/0)_from_the_conduction_edge_eV": {"r²SCAN": 1.2, "HSE06": 1.08, "DD-PBE0": 0.8, "HISS": 0.81, "HSE06, relaxed": 1.06}, "stable_charge_at_the_conduction_edge,_before_any_hop": {"r²SCAN": "+2", "HSE06": "+2", "DD-PBE0": "+2", "HISS": "+2", "HSE06, relaxed": "+2"}, "those_methods_agree_on_it": true, "levels_with_every_charge_at_the_chosen_site_eV": {"(+2/0)": {"r²SCAN": 0.26, "HSE06": 0.13, "DD-PBE0": -0.15, "HISS": -0.18, "HSE06, relaxed": 0.09}}, "notes": ["At charge +2, it settled further once its search was pooled with another in this cell.", "At charge +2, the film doesn't go back once the defect is undone, but in r²SCAN stays 0.06 eV over where it began."], "note_on_the_runs": "A run of rough relaxations has up to four, with the time of all and the steps of the longest.", "run_times": ["rough r²SCAN relaxations of a search, in our DFT code, 29 runs (179 to 180 atoms): 83 to 779 s each on 8 vCPUs (AMD EPYC, Intel Xeon).", "relaxations with a learned potential, and not DFT, 2 runs (179 atoms): 8 to 9 s each on one shared H100.", "rough r²SCAN relaxations of a search, in our DFT code, 7 runs (180 atoms): 220 to 1,126 s each on 4 vCPUs (AMD EPYC, AMD EPYC 9755).", "r²SCAN relaxation and single point, in our DFT code, 4 runs (179 to 180 atoms): 251 to 414 s each on 8 vCPUs (AMD EPYC, AMD EPYC 9755).", "single points in HSE06, DD-PBE0, HISS, with the search for lower states, in our DFT code (179 atoms): 54 s on one H100.", "HSE06 relaxation and single point, in our DFT code (179 atoms): 22 s on one H100.", "single points in HSE06, DD-PBE0, HISS, with the search for lower states, in our DFT code, 3 runs (179 to 180 atoms): 36 to 44 s each on one H200.", "HSE06 relaxation and single point, in our DFT code, 3 runs (179 to 180 atoms): 21 to 30 s each on one H200.", "the molecule O₂ in each method, in our DFT code (2 atoms): 53 s on one H200.", "r²SCAN force constants by finite differences, in our DFT code (180 atoms): 356 s on 8 vCPUs (AMD EPYC).", "rough r²SCAN relaxations of a search, in our DFT code (180 atoms): 16 s on one H200.", "r²SCAN relaxation and single point, in our DFT code (180 atoms): 17 s on one H200.", "single points in r²SCAN, HSE06, DD-PBE0, HISS, with the search for lower states, in our DFT code (180 atoms): 139 s on one H200.", "single points in HSE06, with the search for lower states, in our DFT code (180 atoms): 42 s on one H200."]}